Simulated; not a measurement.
{"formula": "Na3Fe(SO4)3", "space_group": "R-3", "property": "effective masses", "method": {"name": "r²SCAN+U without spin–orbit coupling or phonons, as the bare bands' conductivity masses, averaged over each edge's carriers at 300 K", "program": "The DFT code and BoltzTraP2 26.3.1"}, "notes": ["A carrier's mass is the harmonic mean over directions.", "The distance to the next band is the least at one k-point, among the states within 0.1 eV of the edge.", "A density-of-states mass is that of one band with both spins which would hold as many carriers.", "The moments are held in their order, which a real crystal may have lost at 300 K. Another order, even of nearly the same energy, can halve or double a heavy mass.", "Values are capped at 50 mₑ. A heavier mass is only rough, and the interpolation's noise can make it far too light.", "These masses can depend strongly on the U, and with the same U two codes differed by a quarter in one of our tests. Real carriers in such a crystal may hop as small polarons, which are left out.", "Coordinates of k are in the reciprocal axes of the conventional cell.", "The remaining notes are on the crystal's structure and ground state.", "In our tests on oxides, the gap in r²SCAN with a U missed measured ones by 0.5 eV on average, and was about as often too wide as too narrow.", "r²SCAN+U can choose the wrong magnetic order, or give one to a crystal that really has none."], "caution": "Some of these results are doubtful; see the notes after them.", "structure": {"cell": {"a": 13.364, "c": 9.15}, "sites": [["Na", "18f", 0.0274, 0.4423, 0.3268], ["Fe", "3a", 0, 0, 0], ["Fe", "3b", 0, 0, 0.5], ["S", "18f", 0.0227, 0.187, 0.2403], ["O", "18f", -0.0149, 0.1185, 0.3805], ["O", "18f", 0.0293, 0.7389, 0.7588], ["O", "18f", 0.0359, 0.8966, 0.8823], ["O", "18f", 0.0855, 0.5661, 0.8902]], "relaxed_in": "r²SCAN+U (U = 2.5 eV on Fe)", "starting_structure": "a calculated one from the Materials Project"}, "values": {"electron_mass_mₑ": "over 50", "electron_masses_by_direction_mₑ": {"in the ab plane": "over 50", "along c": "over 50"}, "electron_density_of_states_mass_mₑ": 25, "effective_density_of_conduction_states_at_300_K_per_cm3": 3.2e+21, "conduction_bottom_at": "zone-boundary point k = (0.5, 0, 0.5)", "distance_to_the_next_conduction_band_of_its_spin_eV": 0.0, "distance_to_the_conduction_bottom_of_the_other_spin_eV": 0.44, "hole_mass_mₑ": "over 50", "hole_masses_by_direction_mₑ": {"in the ab plane": "over 50", "along c": "over 50"}, "hole_density_of_states_mass_mₑ": 17, "effective_density_of_valence_states_at_300_K_per_cm3": 1.8e+21, "valence_top_at": "zone-boundary point k = (0.5, 0, 0.5)", "distance_to_the_next_valence_band_of_its_spin_eV": 0.0, "distance_to_the_valence_top_of_the_other_spin_eV": 0.1}, "ground_state": {"method": "r²SCAN+U", "program": "dft", "energy_above_hull_meV_per_atom": 0, "magnetic_order": "ferrimagnetic"}, "notes_on_the_results": {"notes": ["Electrons, whose edge lies at the zone-boundary point k = (0.5, 0, 0.5): 800 mₑ in the ab plane and 910 along c, with a harmonic mean of 830. Their density-of-states mass, that of one band with both spins which would hold as many carriers as all their valleys do, is 25.5 mₑ. At the edge's own wavevector, the next band of its spin lies 0.01 eV higher. Among the states within 0.1 eV of the edge, that vertical distance falls to zero. The other spin's edge lies about 0.44 eV higher.", "Holes, whose edge lies at the zone-boundary point k = (0.5, 0, 0.5): 63 mₑ in the ab plane and 58 along c, with a harmonic mean of 61. Their density-of-states mass, that of one band with both spins which would hold as many carriers as all their valleys do, is 17.2 mₑ. At the edge's own wavevector, the next band of its spin lies 0.03 eV lower. Among the states within 0.1 eV of the edge, that vertical distance falls to zero. The other spin's edge lies about 0.10 eV lower.", "A check of the slopes at some points suggests that the interpolation makes the holes about 11% too heavy.", "The remaining notes are on the crystal's structure and ground state.", "Its opposed Fe moments are equal, as in an antiferromagnet, and it counts as ferrimagnetic only because no symmetry relates their sites."], "on_the_method": {"known_error": "We have no test on magnets or on bands as narrow as its electrons' and holes', whose masses depend strongly on the functional and the U, and whose real carriers often hop as small polarons."}}, "run_times": {"this_property": ["r²SCAN+U single point with band energies, 4 runs (38 atoms, 128 k-points, spin-polarised): from 33 s (bands at 23 k-points) to 2.4 min (bands at 320 k-points) on 16 vCPUs (AMD EPYC), summing to 6.0 min.", "BoltzTraP2, band interpolation and Boltzmann transport (38 atoms, 22 bands, 70 irreducible k-points): 8 s on 4 vCPUs (AMD EPYC).", "Together these used 97 vCPU-minutes."]}}